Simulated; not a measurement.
{"formula": "Sc2Se2S", "space_group": "C2/m", "property": "point defect", "of": {"defect": "interstitial S"}, "method": {"name": "DD-RSH-CAM supercell at one k-point, with the atoms held where r²SCAN left them after a search in PBEsol, and corrected for its size", "program": "VASP 6.6.1, with our DFT code for the band gap and the permittivities, and pydefect 0.10.1 for the correction"}, "notes": ["Charges from 0 to −2 were calculated, in a supercell of 50 atoms whose images lie 10.5 Å apart. There, at one mean-value k-point, away from Γ, VASP relaxed nine defect structures with PBEsol, and then, with r²SCAN, the best at each charge that the defect held. A relaxation stops, often at its first step in the second functional, once it is predicted to gain under 4 meV more in the first or 8 meV in the second, and that gain is counted. One that runs out of steps may have up to 50 meV left. The size correction (after Kumagai and Oba) uses a static permittivity of 21 to 25 by axis.", "Only its likeliest places were calculated, so a lower one may have been missed. Only the nearest neighbours are listed, so longer bonds may be left out."], "values": {"host_band_gap_eV": 1.8, "stable_charges": [0], "further_charges_may_be_stable": true, "transition_levels": []}, "structure": {"cell": {"a": 6.524, "b": 11.458, "c": 6.487, "beta": 107.19}, "sites": [["Sc", "2a", 0, 0, 0], ["Sc", "2d", 0, 0.5, 0.5], ["Sc", "4g", 0, 0.3376, 0], ["Se", "8j", 0.2422, 0.164, 0.252], ["S", "4i", 0.2746, 0, 0.7685]], "relaxed_in": "r²SCAN", "starting_structure": "a calculated one, made by putting other elements into a structure from the Materials Project or the Crystallography Open Database and relaxing it with the learned potential PET-OMat"}, "ground_state": {"method": "r²SCAN", "program": "our DFT code", "energy_above_hull_meV_per_atom": 8, "magnetic_order": "none"}, "notes_on_the_results": {"notes": ["VASP then ran DD-RSH-CAM on one of the defect's structures and on the perfect cell, with the atoms held. Those are the states that were stable in r²SCAN or might become so, and the hybrid hasn't tested any other charge. The valence-band top is the perfect cell's highest level, moved by r²SCAN's step from its k-point to the true top, and the gap of 1.8 eV is DD-RSH-CAM's by our DFT code. DD-RSH-CAM's share of exact exchange falls from 100% at short range to 12% at long range, which is the inverse of the crystal's electronic permittivity, and is half way between at 0.4 Å.", "The defect is neutral at every Fermi level, with no level found in the gap. No positive state was found to be stable in the gap. No negative state was found to be stable in the gap.", "Counting from the valence-band top, the study from r²SCAN's energies, in HSE06's gap of 1.5 eV, has no level in the gap.", "At a charge of 0, it has 1 S at 2.15 Å and 1 Sc at 2.52 Å, and one S atom has moved 1.2 Å away from it.", "No run was made at a positive charge, since the search stops where PBEsol shows no level of the defect's own for more holes, so such a state isn't ruled out.", "The remaining notes are on the crystal's structure and ground state.", "At its size, the gap in r²SCAN is typically 20 to 40% too narrow, by our tests, and can be under half the real one."], "on_the_method": {"known_error": "This sort of defect wasn't checked systematically, but donors' levels deeper than 0.1 eV were 0.4 eV from measured ones on average, and anion vacancies' 0.2 eV."}}, "run_times": {"this_property": ["Our DFT code, r²SCAN DFPT permittivity and Born charges with their ground state (10 atoms, 80 k-points, further k-points of its own for the field's response): 56 s on 16 vCPUs (AMD EPYC).", "Our DFT code, RPA@r²SCAN dielectric matrix at one q-point with its ground state (10 atoms, 3 k-points, 966 empty bands, 150 eV screening cutoff): 11 s on 16 vCPUs (AMD EPYC).", "Our DFT code, DD-RSH-CAM single point (10 atoms, 80 k-points): 1.7 min on 16 vCPUs (Intel Xeon 6975P-C).", "Our DFT code, DD-RSH-CAM's screened stand-in single point with band energies (10 atoms, 80 k-points, bands at 2 k-points): 2.4 min on 16 vCPUs (Intel Xeon).", "Our DFT code, r²SCAN single point (10 atoms, 36 k-points): 5 s on 4 vCPUs (AMD EPYC 9R45).", "Our DFT code, HSE06 single point with band energies (10 atoms, 80 k-points, bands at 2 k-points): 2.6 min on 16 vCPUs (Intel Xeon).", "Our DFT code, r²SCAN single point with band energies (10 atoms, 100 k-points, bands at 4 k-points): 13 s on 4 vCPUs (Intel Xeon 6975P-C).", "Our DFT code, r²SCAN DFPT Γ-point phonons, permittivity and Born charges with their ground state (10 atoms, 80 k-points, further k-points of its own for the field's response): 3.5 min on 4 vCPUs (Intel Xeon Gold 6455B).", "pydefect, finite-size charge corrections, 5 runs: 2 to 3 s each on 4 vCPUs (AMD EPYC), summing to 12 s.", "Its runs, timed or not, include those on the perfect crystal, and the semilocal search for the defect's structures."]}}